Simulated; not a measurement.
{"formula": "Cm2Cl5", "space_group": "C2/c", "property": "band gap", "method": {"name": "HSE06, without phonons or spin–orbit coupling", "program": "dft", "known_error": "We have no test on such magnets, and in our tests on four magnetic dioxides of actinides HSE06 missed the measured gap by 0.3 eV on average."}, "notes": ["The least direct gap is taken within one spin.", "HSE06's band edges were sought on its k-mesh, at points where the ground state's bands lie at or near their edges, and where its own levels pointed to a narrower gap. So a place that symmetry doesn't fix is usually taken from those bands, and is only rough.", "HSE06 with spin–orbit coupling isn't set up here for magnets.", "Coordinates of k are in the reciprocal axes of the conventional cell.", "The remaining notes are on the crystal's structure and ground state.", "Nearly all the compounds of Cm from which the hull is built are copies of like elements' compounds, so a missing competing phase is likelier than usual.", "r²SCAN can choose the wrong magnetic order, or give one to a crystal that really has none."], "caution": "The crystal's structure or ground state is in some doubt; see the notes after the results.", "structure": {"cell": {"a": 15.129, "b": 6.351, "c": 7.411, "beta": 97.95}, "sites": [["Cm", "8f", 0.1099, 0.2186, 0.0834], ["Cl", "4e", 0, 0.9177, 0.25], ["Cl", "8f", 0.0853, 0.3756, 0.4278], ["Cl", "8f", 0.2192, 0.0779, 0.8246]], "relaxed_in": "r²SCAN", "starting_structure": "a guess, made by putting other elements into another crystal's structure, with its cell estimated from like compounds, by learned potentials and a fit to DFT's volumes"}, "values": {"band_gap_eV": 0.5, "gap_type": "between opposite spins", "valence_top_at": "Γ", "conduction_bottom_at": "near k = (0, 0.45, 0)", "least_direct_gap_eV": 0.53, "least_direct_gap_at": "zone-boundary point k = (1, 0, 0)", "band_gap_with_spin_orbit_eV": null}, "ground_state": {"method": "r²SCAN", "program": "dft", "energy_above_hull_meV_per_atom": 35, "band_gap_eV": 0.14, "band_gap_with_spin_orbit_eV": 0.0, "magnetic_order": "ferromagnetic", "kind_of_order_is_decided_in_this_method": false}, "notes_on_the_results": {"notes": ["The valence top is in the minority spin, and the conduction bottom in the other.", "Spin–orbit coupling, which is left out, splits the 5f bands of curium, and may change this gap markedly.", "The remaining notes are on the crystal's structure and ground state.", "The magnetic order is undecided, since the lowest states are too close to rank with confidence.", "The gap depends on the order: in r²SCAN and on the same k-points, another state, with opposed spins and no net moment, has a gap that is 0.07 eV wider."]}, "run_times": {"this_property": ["HSE06 single point with band energies, with its SCF unconverged, 2 runs (14 atoms, 30 k-points, bands at 6 k-points, spin-polarised): 95 s to 4.7 min each on 16 vCPUs.", "PBEsol+U single point, 2 runs (14 atoms, 9 k-points, spin-polarised): 28 to 88 s each on 4 vCPUs (Intel Xeon).", "PBEsol+U search for the lowest filling of the orbitals (14 atoms, 9 k-points, spin-polarised, light settings): 6.9 min on 4 vCPUs (Intel Xeon).", "HSE06 single point with band energies, 2 runs (14 atoms, 30 k-points, spin-polarised): 20 min (bands at 6 k-points) and 39 min (bands at 7 k-points) on 16 vCPUs.", "Together these used 18 vCPU-hours."]}}